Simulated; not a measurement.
{"formula": "NaAlSiO4", "space_group": "Pca2_1", "property": "point defect", "of": {"defect": "F on O's site", "site": ["O", "4a", -0.0075, 0.6241, 0.7124]}, "method": {"name": "r²SCAN supercell at one k-point, searched from several starting structures in PBEsol, corrected for its size, and set against HSE06's band edges", "program": "VASP 6.6.1, with our DFT code for the band edges and the permittivity, and pydefect 0.10.1 for the correction"}, "notes": ["The remaining notes are on the crystal's structure and ground state.", "The gap in r²SCAN is typically 20 to 30% too narrow, by our tests."], "caution": "Some of these results are doubtful; see the notes after them.", "values": {"host_band_gap_eV": 6.52, "stable_charges": [1, -1], "further_charges_may_be_stable": true, "transition_levels": [{"charges": "+1/-1", "above_valence_band_eV": 5.06, "below_conduction_band_eV": 1.46}], "formation_energy_with_fermi_level_at_valence_band_top_eV": {"+1": -2.66, "0": 2.5, "-1": 7.47}, "formation_energy_with_fermi_level_in_mid_gap_eV": 0.6, "growth_for_these_energies": {"favours_the_defect": "most", "chemical_potentials_from_elements_at_0_K_eV": {"F": -4.94, "O": -4.62}, "in_equilibrium_with": ["elemental Si", "solid NaAlSi₂O₆ from the Materials Project", "solid Al₂O₃ from the Materials Project", "solid Na₃AlF₆ from the Materials Project"]}, "capture_of_a_carrier": {"charge_before": -1, "captures": "hole", "zero_phonon_line_eV": 4.97, "relaxation_energy_eV": 2.69, "mean_phonon_energy_meV": 57, "huang_rhys_factor": null, "classical_barrier_to_nonradiative_capture_eV": 0.48, "emission_peak_if_radiative_eV": 2.28, "emission_width_at_300_K_eV": 1.03}}, "structure": {"cell": {"a": 10.259, "b": 5.16, "c": 13.999}, "sites": [["Na", "4a", 0.0243, 0.0487, 0], ["Na", "4a", 0.2123, 0.5582, 0.2476], ["Al", "4a", 0.0274, 0.9404, 0.7491], ["Al", "4a", 0.2203, 0.5472, -0.003], ["Si", "4a", 0.0312, 0.4412, 0.6224], ["Si", "4a", 0.2225, 0.0468, 0.3741], ["O", "4a", 0.0024, 0.856, 0.1515], ["O", "4a", -0.0075, 0.6241, 0.7124], ["O", "4a", 0.0575, 0.4882, 0.0296], ["O", "4a", 0.0708, 0.9875, 0.3482], ["O", "4a", 0.1837, 0.483, 0.5975], ["O", "4a", 0.1908, 0.9628, 0.7825], ["O", "4a", 0.2632, 0.8754, 0.4667], ["O", "4a", 0.2444, 0.3517, 0.3979]], "relaxed_in": "r²SCAN", "starting_structure": "a measured one from the Crystallography Open Database"}, "ground_state": {"method": "r²SCAN", "program": "our DFT code", "energy_above_hull_meV_per_atom": 0, "magnetic_order": "none"}, "notes_on_the_results": {"notes": ["Charges from +1 to −1 were calculated, in a supercell of 112 atoms whose images lie 10.3 Å apart. There, at one mean-value k-point, away from Γ, VASP relaxed 14 defect structures with PBEsol, and then, with r²SCAN, the best at each charge that the defect held. A relaxation stops, often at its first step in the second functional, once it is predicted to gain under 4 meV more in the first or 8 meV in the second, and that gain is counted. One that runs out of steps may have up to 50 meV left. The size correction (after Kumagai and Oba) uses a static permittivity of 4.6 to 5.6 by axis. Of three sites it is on the one that is lowest at a charge of +1, by 0.06 and 0.07 eV in PBEsol. Its other charges were started only there, and on another site its levels may differ. Of the eight sites that O has, only three were calculated.", "Aligned by the mean electrostatic potential, HSE06's valence-band top lies 0.84 eV below r²SCAN's, and its conduction-band bottom 0.26 eV above r²SCAN's, whose gap is 5.42 eV with the supercell's settings. Unless it is said below, a deep level stays put while those edges move, so its depth changes by that edge's shift.", "The level (+1/−1) takes more than one electron at once, but there the charge 0 lies 0.09 eV higher, so near that a negative U isn't shown.", "At a charge of +1, it has 1 Si at 1.75 Å and 1 Al at 1.86 Å, where O had 1 Si at 1.62 Å, 1 Al at 1.75 Å and 1 Na at 2.35 Å (of which 1 Na is now 2.64 Å away). At a charge of −1, it has 1 Al at 1.85 Å and 1 Na at 2.41 Å, where O had 1 Si at 1.62 Å, 1 Al at 1.75 Å and 1 Na at 2.35 Å (of which 1 Na is now 2.76 Å away and 1 Si is now 2.75 Å away), and lies 1.6 Å off the site.", "At a charge of −1 the defect can capture a hole from the valence-band top, which frees 4.97 eV. The atoms then move, by 10.2 amu^½ Å in mass-weighted distance, and give 2.69 eV to phonons, so the emission peaks at 2.28 eV. Of that relaxation, 0.39 eV is the correction for the cell's size, mostly for the ions' polarisation beyond it. The motion and its forces are only those within the cell. By the forces that set off that motion, the phonons' mean energy is 57 meV, and so the Huang–Rhys factor is 47. That makes the band 0.92 eV wide at half its height in the cold, and 1.03 eV at 300 K. The two states' parabolas cross 0.48 eV up, which is the classical barrier to capture without light. Any error in HSE06's gap passes into these energies. This capture is at the level (0/−1), 4.97 eV above the valence-band top and 1.55 eV below the conduction-band bottom. That isn't among the levels above, since the state at a charge of 0 misses being stable by 0.09 eV where it comes nearest. In that state, with one unpaired electron and 44% of the atoms' spin on one Si, it has 1 Al at 1.70 Å and 1 Na at 2.21 Å, where O had 1 Si at 1.62 Å, 1 Al at 1.75 Å and 1 Na at 2.35 Å (of which 1 Si is now 2.80 Å away), and lies 0.3 Å off the site, and one Si atom has moved 0.9 Å away from the defect's site. Stiff modes rule the phonons' mean energy, and far softer ones the atoms' motion, so that Huang–Rhys factor can't be trusted. The hole is taken from its band's edge, though by this method it first traps itself in this crystal, by 0.91 eV, which would lower the zero-phonon line by as much. In our tests in GaN, this method's emission peaks were 0.15 to 0.9 eV too low.", "F₂ and O₂ are taken as no richer than at 1000 K and 1 bar, and all else is at 0 K. With the Fermi level less than 2.66 eV above the valence-band top its energy is below zero, so it would form until it had pushed the Fermi level back.", "Only the nearest neighbours are listed, so longer bonds may be left out. HSE06 often makes so wide a gap too narrow, by a few tenths of an eV or, in the widest, by over 2 eV, so levels may lie further from one edge or both than is given, and one just inside the true gap may be missed. The edges' error also passes into the formation energies of charged states, and of those with a shallow or localised carrier."], "on_the_method": {"known_error": "Twenty donors' levels were 0.15 eV from measured ones on average, but the seven deeper than 0.1 eV were 0.4 off and the worst 1.4; formation energies were 0.5 eV off for Schottky and Frenkel pairs, nearly all in halides, and a like calculation of neutral oxygen vacancies was 0.8 eV off."}}, "run_times": {"this_property": ["Our DFT code, r²SCAN single point (56 atoms, 16 k-points): 35 s on 4 vCPUs (AMD EPYC).", "Our DFT code, HSE06 single point (56 atoms, 8 k-points): 2.1 min on 32 vCPUs (AMD EPYC).", "Our DFT code, r²SCAN single point with band energies (56 atoms, 32 k-points, bands at 4 k-points): 24 s on 16 vCPUs (AMD EPYC).", "Our DFT code, r²SCAN DFPT Γ-point phonons, permittivity and Born charges with their ground state (56 atoms, 16 k-points, further k-points of its own for the field's response): 3.6 min on 16 vCPUs (AMD EPYC).", "pydefect, finite-size charge corrections, 14 runs: 2 to 5 s each on 4 vCPUs, summing to 38 s.", "Its runs, timed or not, include those on the perfect crystal, and any on an element, but not those behind its hull of competing phases."]}}